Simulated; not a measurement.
{"formula": "AgTe2F11", "space_group": "Ima2", "property": "effective masses", "method": {"name": "r²SCAN without spin–orbit coupling or phonons, as the bare bands' conductivity masses, averaged over each edge's carriers at 300 K", "program": "The DFT code and BoltzTraP2 26.3.1"}, "notes": ["A carrier's mass is the harmonic mean over directions.", "The distance to the next band is the least at one k-point, among the states within 0.1 eV of the edge.", "Spin–orbit coupling on its heavy atoms can change the masses markedly.", "Coordinates of k are in the reciprocal axes of the conventional cell.", "The remaining notes are on the crystal's structure and ground state.", "r²SCAN puts Cu's and Ag's filled d levels too high, so such a compound's gap is typically 1 to 2 eV too narrow, and can close."], "caution": "Some of these results are doubtful; see the notes after them.", "values": {"electron_mass_mₑ": 5.9, "electron_masses_by_direction_mₑ": {"along c": 2.7, "along b": 8.6, "along a": 43}, "electron_density_of_states_mass_mₑ": 9.0, "effective_density_of_conduction_states_at_300_K_per_cm3": 6.7e+20, "conduction_bottom_at": "zone-boundary point k = (0.5, 0.5, 0)", "distance_to_the_next_conduction_band_eV": 0.12, "hole_mass_mₑ": 3.5, "hole_masses_by_direction_mₑ": {"along a": 2.7, "along b": 3.6, "along c": 4.9}, "hole_density_of_states_mass_mₑ": 3.6, "effective_density_of_valence_states_at_300_K_per_cm3": 1.7e+20, "valence_top_at": "Γ", "distance_to_the_next_valence_band_eV": 0.16}, "structure": {"cell": {"a": 9.91, "b": 10.171, "c": 9.46}, "sites": [["Ag", "4a", 0, 0, 0], ["Te", "4b", 0.25, 0.1817, 0.4657], ["Te", "4b", 0.25, 0.7398, 0.2282], ["F", "4b", 0.25, 0.0422, 0.5888], ["F", "4b", 0.25, 0.172, 0.8503], ["F", "4b", 0.25, 0.6636, 0.8969], ["F", "8c", 0.1064, 0.6409, 0.3346], ["F", "8c", 0.115, 0.6259, 0.6741], ["F", "8c", 0.118, 0.1057, 0.3586], ["F", "8c", 0.1198, 0.2376, 0.0747]], "relaxed_in": "r²SCAN", "starting_structure": "a calculated one from the Alexandria database"}, "ground_state": {"method": "r²SCAN", "program": "dft", "energy_above_hull_meV_per_atom": 36, "magnetic_order": "none"}, "notes_on_the_results": {"notes": ["The gap of these bands, 1.56 eV, is well under HSE06's with spin–orbit coupling, 2.72, so their edges may be other states than the real ones, or have other shapes."], "on_the_method": {"known_error": "We have no test on bands as narrow as its electrons' and holes', whose masses depend strongly on the functional, and whose real carriers often hop as small polarons."}}, "run_times": {"this_property": ["r²SCAN single point with band energies, 5 runs (28 atoms, 3×3×3 k-mesh): from 16 s (bands at 25 k-points) to 89 s (bands at 320 k-points) on 16 vCPUs (AMD EPYC), summing to 4.8 min.", "r²SCAN single point with band energies (28 atoms, 3×3×3 k-mesh, bands at 1 k-point): 26 s on 4 vCPUs (AMD EPYC).", "BoltzTraP2, band interpolation and Boltzmann transport (28 atoms, 4 bands, 250 irreducible k-points): 3 s on 4 vCPUs (AMD EPYC).", "Together these used 78 vCPU-minutes."]}}